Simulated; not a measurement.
{"formula": "La2NBr2F", "space_group": "Ibam", "property": "spin–orbit splittings at the band edges", "method": {"name": "r²SCAN with spin–orbit coupling", "program": "dft", "known_error": "In our tests on 11 semiconductors with no atom heavier than tellurium, r²SCAN's split-off energies were typically 5% under the measured ones (in Carrier and Wei, arXiv:cond-mat/0403409), while its gaps are usually too narrow, and its spin splittings have had only one test against measurement (Sakano et al., arXiv:1205.3005)."}, "notes": ["The bands, and so the gap, were made self-consistent with spin–orbit coupling, with no atom moved.", "The crystal has an inversion, which with time reversal keeps every level twofold, so no band's spins are split.", "The remaining notes are on the crystal's structure and ground state.", "The gap of a halide in r²SCAN is typically 25 to 35% too narrow, by our tests."], "structure": {"cell": {"a": 6.016, "b": 14.862, "c": 5.983}, "sites": [["La", "8j", 0.2154, 0.0838, 0], ["N", "4a", 0, 0, 0.25], ["Br", "8j", 0.2323, 0.3193, 0], ["F", "4b", 0.5, 0, 0.25]], "relaxed_in": "r²SCAN", "starting_structure": "a calculated one, made by putting other elements into a structure from the Materials Project or the Crystallography Open Database and relaxing it with the learned potential PET-OMat"}, "values": {"r²SCAN_gap_without_the_coupling_eV": 3.07, "r²SCAN_gap_with_the_coupling_eV": 3.05, "valence_top_at": "Γ", "conduction_bottom_at": "Γ", "valence_spin_splitting_meV": 0, "valence_spin_splitting_coefficient_α_eV_Å": 0, "conduction_spin_splitting_meV": 0, "conduction_spin_splitting_coefficient_α_eV_Å": 0}, "ground_state": {"method": "r²SCAN", "program": "dft", "energy_above_hull_meV_per_atom": 0, "magnetic_order": "none"}, "notes_on_the_results": {"notes": ["Without the coupling, neither edge is a threefold level that lies clear of the other bands, so no split-off energy is given."]}, "run_times": {"this_property": ["r²SCAN+SOC single point with band energies (12 atoms, 32 k-points, with a search for the band edges over many further k-points): 9 s on 16 vCPUs (AMD EPYC)."]}}